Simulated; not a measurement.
{"formula": "Na2NHSO3", "space_group": "Pccn", "property": "orbital make-up of the electronic states", "method": {"name": "r²SCAN, with Löwdin's projections of the states", "program": "our DFT code", "known_error": "In our tests on 61 crystals, our DFT code and VASP agreed within 0.05 eV on a centre and 1 point on a share nine times in ten, but another choice of orbitals often changes a share by 10 to 60% of itself, and typically moves a centre by 0.1 eV, or by 0.3 for an early metal's d and 0.7 for a metal's p."}, "notes": ["Our DFT code projects the states on free atoms' orbitals, made orthogonal by Löwdin's method, and our own script averages over energy, so counts and shares are approximate.", "A shell's centre is the mean energy of the middle 80% of its filled states, over all its element's atoms, and its marks are the means around their 10% and 90% points. Its count includes its share of the bonds, so a formally empty shell has one too.", "What a shell has below the lowest energy that is counted, as in the 2s bands of N, O and F, is left out, so its count can be short.", "Energies are from the valence-band top, and states are counted down to −12 eV. A shell may have gaps between its marks, so its centre is a mean and needn't be a level. Weight in a distant band can pull a mark far out, and the centre too.", "The shares of the highest filled and the lowest empty state are means over any states that are degenerate with them. Those within 0.3 eV can differ, since a flatter band nearby can outweigh that state.", "The remaining notes are on the crystal's structure and ground state.", "The gap in r²SCAN is typically 20 to 30% too narrow, by our tests."], "caution": "Some of these results are doubtful; see the notes after them.", "structure": {"cell": {"a": 8.1, "b": 16.697, "c": 5.8}, "sites": [["Na", "8e", 0.1088, 0.1686, 0.1347], ["Na", "8e", 0.1912, 0.5287, 0.3426], ["N", "8e", 0.0956, 0.6294, 0.0636], ["H", "8e", 0.18, 0.6713, 0.0144], ["S", "8e", 0.0317, 0.1184, 0.6376], ["O", "8e", 0.0372, 0.5723, 0.6636], ["O", "8e", 0.0943, 0.196, 0.7302], ["O", "8e", 0.1721, 0.073, 0.5385]], "relaxed_in": "r²SCAN", "starting_structure": "a calculated one from the Materials Project"}, "values": {"filled_shells": {"N 2p": {"electrons_per_atom": 4.3, "centre_eV": -2.66, "lower_mark_eV": -7.8, "upper_mark_eV": -0.1}, "H 1s": {"electrons_per_atom": 0.5, "centre_eV": -7.23, "lower_mark_eV": -9.5, "upper_mark_eV": -2.9}, "S 3p": {"electrons_per_atom": 1.3, "centre_eV": -6.59, "lower_mark_eV": -7.3, "upper_mark_eV": -4.6}, "O 2p": {"electrons_per_atom": 5.0, "centre_eV": -3.28, "lower_mark_eV": -6.9, "upper_mark_eV": -0.9}}, "shares_within_0.3_eV_of_the_valence_band_top_percent": {"N 2p": 62, "O 2p": 35, "S 3p": 1, "the rest": 2}, "shares_within_0.3_eV_of_the_conduction_band_bottom_percent": {"H 1s": 23, "N 2p": 4, "O 2p": 2, "S 3p": 1, "the rest": 70}, "shares_of_the_highest_filled_state_percent": {"N 2p": 57, "O 2p": 40, "S 3p": 1, "the rest": 2}, "shares_of_the_lowest_empty_state_percent": {"H 1s": 21, "N 2p": 3, "O 2p": 1, "S 3p": 1, "the rest": 75}}, "ground_state": {"method": "r²SCAN", "program": "our DFT code", "energy_above_hull_meV_per_atom": 90, "magnetic_order": "none"}, "notes_on_the_results": {"notes": ["The rest of the states lies in shells that aren't named, such as most elements' outer s, or in no orbital, as between the atoms. At the conduction-band bottom it is so large that the named shells are a poor description. Most metals' empty p shells aren't projected on, so their neighbours' counts and shares take in part of that weight."]}, "run_times": {"this_property": ["Our DFT code, r²SCAN single point with density of states (64 atoms, 45 k-points, 280-point k-mesh for the density of states): 89 s on 16 vCPUs (AMD EPYC)."]}}